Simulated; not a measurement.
{"formula": "IrTe2Cl", "space_group": "R3m", "property": "orbital make-up of the electronic states", "method": {"name": "r²SCAN+rVV10, with Löwdin's projections of the states", "program": "our DFT code", "known_error": "In our tests on 61 crystals, our DFT code and VASP agreed within 0.05 eV on a centre and 1 point on a share nine times in ten, but another choice of orbitals often changes a share by 10 to 60% of itself, and typically moves a centre by 0.1 eV, or by 0.3 for an early metal's d and 0.7 for a metal's p."}, "notes": ["Our DFT code projects the states on free atoms' orbitals, made orthogonal by Löwdin's method, and our own script averages over energy, so counts and shares are approximate.", "A shell's centre is the mean energy of the middle 80% of its filled states, over all its element's atoms, and its marks are the means around their 10% and 90% points. Its count includes its share of the bonds, so a formally empty shell has one too.", "Energies are from the valence-band top, and states are counted down to −12 eV, or −17 for Te 5s, Te 5p and Cl 3p. A shell may have gaps between its marks, so its centre is a mean and needn't be a level. Weight in a distant band can pull a mark far out, and the centre too.", "The shares of the highest filled and the lowest empty state are means over any states that are degenerate with them. Those within 0.3 eV can differ, since a flatter band nearby can outweigh that state.", "The rest of the states lies in shells that aren't named, such as most elements' outer s, or in no orbital, as between the atoms. Most metals' empty p shells aren't projected on, so their neighbours' counts and shares take in part of that weight.", "These states are calculated without spin–orbit coupling, which would split Ir 5d and Te 5p, and could mix or swap the make-up of the band edges.", "The remaining notes are on the crystal's structure and ground state.", "Without spin–orbit coupling, a narrow gap in r²SCAN+rVV10 of a compound of Sb, Te, Hg or Tl can be too wide as well as too narrow.", "With spin–orbit coupling a gap in r²SCAN+rVV10 is usually too narrow, so it needn't be nearer the real one than the gap without."], "caution": "The crystal's structure or ground state is in some doubt; see the notes after the results.", "structure": {"cell": {"a": 4.051, "c": 23.556}, "sites": [["Ir", "3a", 0, 0, 0], ["Te", "3a", 0, 0, 0.2722], ["Te", "3a", 0, 0, 0.7119], ["Cl", "3a", 0, 0, 0.8139]], "relaxed_in": "r²SCAN+rVV10", "starting_structure": "a calculated one from the Alexandria database"}, "values": {"filled_shells": {"Ir 5d": {"electrons_per_atom": 8.0, "centre_eV": -2.98, "lower_mark_eV": -5.4, "upper_mark_eV": -1.3}, "Te 5s": {"electrons_per_atom": 1.8, "centre_eV": -11.65, "lower_mark_eV": -13.9, "upper_mark_eV": -6.8}, "Te 5p": {"electrons_per_atom": 3.9, "centre_eV": -3.74, "lower_mark_eV": -6.7, "upper_mark_eV": -0.7}, "Cl 3p": {"electrons_per_atom": 5.4, "centre_eV": -3.47, "lower_mark_eV": -6.0, "upper_mark_eV": -2.2}}, "shares_within_0.3_eV_of_the_valence_band_top_percent": {"Te 5p": 77, "Ir 5d": 15, "Cl 3p": 4, "the rest": 4}, "shares_within_0.3_eV_of_the_conduction_band_bottom_percent": {"Te 5p": 37, "Ir 5d": 34, "Cl 3p": 17, "Te 5s": 9, "the rest": 4}, "shares_of_the_highest_filled_state_percent": {"Te 5p": 90, "Cl 3p": 6, "the rest": 3}, "shares_of_the_lowest_empty_state_percent": {"Ir 5d": 42, "Te 5p": 30, "Cl 3p": 15, "Te 5s": 10, "the rest": 3}}, "ground_state": {"method": "r²SCAN+rVV10", "program": "our DFT code", "energy_above_hull_meV_per_atom": 150, "magnetic_order": "none"}, "notes_on_the_results": {"notes": ["The remaining notes are on the crystal's structure and ground state.", "The crystal's relaxation moved far from the starting structure.", "The crystal's relaxation began in space group Cm with 4 atoms in the primitive cell, and ended within 0.03 Å of the higher symmetry of space group R3m.", "The crystal lies 150 meV per atom above another structure of this formula, one from our own calculations in space group Pca2_1."]}, "run_times": {"this_property": ["Our DFT code, r²SCAN+rVV10 single point with density of states (4 atoms, 9×9×9 k-mesh, 17×17×17 k-mesh for the density of states): 45 s on 16 vCPUs (Intel Xeon)."]}}